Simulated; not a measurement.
{"formula": "YTiGe", "space_group": "I4/mmm", "property": "surface energy and work function", "of": {"face": "(1 0 3)", "termination": "half a plane of Ti, with Ge at 0.43 Å beneath it as cut"}, "method": {"name": "r²SCAN on a slab", "program": "dft", "known_error": "In our r²SCAN tests on four faces of Fe and Ni, work functions were 0.25 to 1.0 eV too low, and Fe's mean surface energy matched measurement; other magnets' are untested."}, "notes": ["The slab was started in the crystal's magnetic order, and no other was tried at the face.", "The surface stress is rough: in our test on one face of a metal, it went from 0.8 to 1.9 N/m with the mesh and the thickness.", "The moments are sizes, for each element's outermost atoms, however deep those lie. Each is within a sphere whose radius is about 0.4 of its atom's shortest bond, so a change in that bond at the face changes the value by that alone.", "The cut leaves half of one plane on each side, and a face that ends in a whole plane can have very different values.", "The slab is bare and stoichiometric. A learned potential (PET-OMat) chose its cut and starting positions, from which r²SCAN relaxed it. A reconstruction may have been missed, and no other thickness was tried.", "The remaining notes are on the crystal's structure and ground state.", "r²SCAN can give a metal moments that are too large, or that the real one lacks, and can choose the wrong order."], "structure": {"cell": {"a": 4.057, "c": 15.437}, "sites": [["Y", "4e", 0, 0, 0.1745], ["Ti", "4c", 0, 0.5, 0], ["Ge", "4e", 0, 0, 0.378]], "relaxed_in": "r²SCAN", "starting_structure": "a calculated one from the Materials Project", "slab": {"atoms": 48, "thickness_A": 12.7, "surface_cell": {"a": 4.06, "b": 19.66, "gamma": 90.0}}}, "values": {"surface_energy_J_per_m2": 1.71, "work_function_eV": 3.92, "tensile_surface_stress_averaged_over_directions_N_per_m": 0.7, "outer_atoms_move_out_from_slab_middle_A": {"Ti": -0.19}, "moment_within_spheres_of_topmost_atoms_μB": {"Ti": 1.11}, "their_moment_within_spheres_in_the_crystal_μB": {"Ti": 0.99}}, "ground_state": {"method": "r²SCAN", "program": "dft", "energy_above_hull_meV_per_atom": 0, "magnetic_order": "ferromagnetic"}, "notes_on_the_results": {"notes": ["The cut breaks 15.0 Y–Ge (2.98 to 3.14 Å), 10.0 Y–Ti (3.37 Å), 5.0 Ti–Ge (2.77 Å), 5.0 Ti–Ti (2.87 Å) and 5.0 Y–Y (3.70 Å) bonds per nm², for the two new faces together.", "Another cut of this face gives 1.69 J/m², as the mean of its two sides."]}, "run_times": {"this_property": ["The learned potential PET-OMat, first guess at the structure, which DFT may not use (6 atoms): 12 s on 4 vCPUs (Intel Xeon).", "The learned potential PET-OMat, screening and relaxations of candidate slabs, 3 runs (at most 96 atoms): from 26 s (1 face) to 1.8 min (12 faces) on 16 vCPUs, summing to 3.1 min.", "r²SCAN relaxation in a fixed cell, 6 runs (spin-polarised, cell with vacuum): from 24 s (12 atoms, 81 k-points, 4 steps) to 17 min (24 atoms, 36 k-points, 9 steps) on 16 vCPUs (Intel Xeon), summing to 36 min.", "r²SCAN single point, 11 runs (spin-polarised): from 16 s (12 atoms, 196 k-points, cell with vacuum) to 8.0 min (24 atoms, 84 k-points, cell with vacuum) on 16 vCPUs (Intel Xeon), summing to 37 min.", "Together these used 20 vCPU-hours.", "These runs were for 6 cuts of its faces together."]}}